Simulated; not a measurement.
{"formula": "SrGeSe2", "space_group": "Pmc2_1", "property": "lattice thermal conductivity", "of": {"temperature_K": 600}, "method": {"name": "the phonons' Boltzmann equation with three-phonon, four-phonon and isotope scattering, and wave-like tunnelling between branches, on forces from r²SCAN+rVV10", "program": "The DFT code, phono3py 4.13 and FourPhonon 1.3, with our own scripts for the force constants", "known_error": "In our test of r²SCAN near 300 K on 7 crystals with such strongly damped phonons, it was typically a factor of 1.4 from the measured value, and mostly too low."}, "notes": ["The crystal is taken as perfectly ordered, and any mixing of its elements on one kind of site, as in a solid solution, would usually lower the conductivity, and greatly if their masses differ widely.", "The conductivity is a mean over directions, for the perfect lattice as it is at 0 K, whether or not that survives to this temperature.", "The force constants were fitted to the forces in 178 randomly displaced supercells, with Born charges found by perturbation theory with r²SCAN.", "The strongest bonds set the cubic forces' share, which says little of a loosely held atom.", "The carriers' medians are weighted by the heat that each mode carries, and that of the free path needn't be the product of the other two. These medians follow whichever modes still carry the heat, so more scattering can raise them.", "Branches are counted from the lowest at each wavevector.", "The phonons' mesh has 1,275 wavevectors, and a listed mode's share of the heat is that of all its equivalent wavevectors together. The modes nearest Γ also stand for the longer waves that the mesh misses, so their shares, and those of the lowest frequencies, depend on the mesh.", "Tunnelling between branches is in the conductivity, and is left out of the shares of the heat and of the medians.", "An element's sites are numbered in the order in which the structure lists them.", "Wavevectors q are in the reciprocal axes of the conventional cell."], "caution": "Some of these results are doubtful; see the notes after them.", "values": {"conductivity_W_per_m_K": 1.2, "conductivity_by_axis_W_per_m_K": {"a": 1.6, "b": 1.2, "c": 0.83}, "isotopically_pure_conductivity_W_per_m_K": 1.2, "conductivity_in_100_nm_grains_W_per_m_K": 1.1, "conductivity_by_axis_within_one_100_nm_grain_W_per_m_K": {"a": 1.4, "b": 1.1, "c": 0.71}, "frequency_below_which_heat_is_carried_in_100_nm_grains_cm-1": {"50%": 55, "90%": 130}, "percent_of_heat_by_the_lowest_three_branches_in_100_nm_grains": 53, "lattice_thermal_diffusivity_mm2_per_s": 0.75, "isochoric_heat_capacity_MJ_per_m3_K": 1.59, "heat_carriers": {"median_free_path_nm": 5.9, "median_speed_km_per_s": 1.9, "median_lifetime_ps": 3.1, "percent_of_heat_capacity_that_carries_half_the_heat": 2.4}, "frequency_below_which_heat_is_carried_cm-1": {"50%": 50, "90%": 120}, "percent_of_heat_by_frequency_cm-1": {"0 to 20": 15, "20 to 40": 23, "40 to 60": 23, "60 to 80": 12, "80 to 100": 11, "100 to 120": 6, "120 to 140": 3, "140 to 160": 4, "over 160": 3}, "percent_of_heat_by_branch": {"1": 22, "2": 19, "3": 17, "4": 6, "5": 7, "6": 3, "7 to 24": 26}, "modes_that_carry_the_most_heat": [{"branch": 1, "at": "q = (1/17, 0, 0)", "equivalent_wavevectors": 2, "frequency_cm-1": 11, "speed_km_per_s": 2.4, "lifetime_ps": 61, "percent_of_heat": 1.8}, {"branch": 3, "at": "q = (0, 1/15, 0)", "equivalent_wavevectors": 2, "frequency_cm-1": 20, "speed_km_per_s": 3.7, "lifetime_ps": 20, "percent_of_heat": 1.6}, {"branch": 3, "at": "q = (1/17, 0, 0)", "equivalent_wavevectors": 2, "frequency_cm-1": 18, "speed_km_per_s": 3.7, "lifetime_ps": 22, "percent_of_heat": 1.5}, {"branch": 3, "at": "q = (1/17, 1/15, 1/5)", "equivalent_wavevectors": 8, "frequency_cm-1": 36, "speed_km_per_s": 3.8, "lifetime_ps": 5.5, "percent_of_heat": 1.5}, {"branch": 2, "at": "q = (0, 0, 1/5)", "equivalent_wavevectors": 2, "frequency_cm-1": 14, "speed_km_per_s": 2.3, "lifetime_ps": 41, "percent_of_heat": 1.5}, {"branch": 3, "at": "q = (1/17, 0, 1/5)", "equivalent_wavevectors": 4, "frequency_cm-1": 29, "speed_km_per_s": 3.7, "lifetime_ps": 9.1, "percent_of_heat": 1.3}, {"branch": 3, "at": "q = (1/17, 1/15, 0)", "equivalent_wavevectors": 4, "frequency_cm-1": 31, "speed_km_per_s": 4.2, "lifetime_ps": 7.4, "percent_of_heat": 1.3}, {"branch": 2, "at": "q = (1/17, 1/15, 0)", "equivalent_wavevectors": 4, "frequency_cm-1": 15, "speed_km_per_s": 2.2, "lifetime_ps": 23, "percent_of_heat": 1.1}], "heat_capacity_weighted_anharmonic_linewidth_percent_of_frequency": 4.5, "cubic_forces_at_classical_thermal_displacements_percent_of_harmonic": 29, "four_phonon_percent_of_heat_carrying_phonons_scattering": 13, "tunnelling_percent_of_conductivity": 16}, "structure": {"cell": {"a": 4.204, "b": 4.282, "c": 11.469}, "sites": [["Sr", "2a", 0, 0.2165, 0], ["Ge", "2b", 0.5, 0.3665, 0.2294], ["Se", "2a", 0, 0.2639, 0.718], ["Se", "2b", 0.5, 0.2851, 0.4377]], "relaxed_in": "r²SCAN+rVV10", "starting_structure": "a calculated one from the Open Quantum Materials Database"}, "ground_state": {"method": "r²SCAN+rVV10", "program": "dft", "energy_above_hull_meV_per_atom": 42, "magnetic_order": "none"}, "notes_on_the_results": {"notes": ["The conductivity would be 14% higher without four-phonon scattering, and 2% lower in the relaxation-time approximation.", "Our own correction for the longest sound waves, which phono3py's mesh samples poorly, gives 7% of the conductivity.", "The grains' walls are taken to scatter every phonon. The conductivity in grains includes 0.19 W/(m K) of tunnelling, which was calculated again with the walls' scattering added to the modes' widths. The values by axis within one grain include tunnelling.", "Tunnelling isn't calculated again for the mean values without four-phonon scattering and with one isotope of each element, but is held at 0.19 W/(m K).", "By the fitted force constants, the lowest optical mode at Γ is 49 cm⁻¹, moving the atoms mostly along b, with 50% of its kinetic energy on Se (28% on Se2 and 21% on Se1), 26% on Ge and 24% on Sr; and the lowest mode of the waves that double the cell, at q = (0, 0, 1/2), is 29 cm⁻¹, moving the atoms mostly along b, with 50% of its kinetic energy on Se (26% on Se2 and 24% on Se1), 27% on Sr and 23% on Ge. Under 40 cm⁻¹ the fit can be off by tens of cm⁻¹, and can hide a weak instability. A mode can be low because its atoms are heavy, so these shares needn't show which atom is held most loosely.", "At 600 K its phonons are strongly damped. Heat then also shifts their frequencies, which is left out, and can change the value by a third or more.", "A separate calculation of its harmonic spectrum, by frozen waves, found no imaginary mode at its own wavevectors.", "The remaining notes are on the crystal's structure and ground state.", "At its size, the gap in r²SCAN+rVV10 is typically 20 to 40% too narrow, by our tests, and can be under half the real one."]}, "run_times": {"this_property": ["Drawing of randomly displaced supercells: 1 s on 4 vCPUs (Intel Xeon).", "r²SCAN+rVV10 single point, 159 runs: from 8 s (24 atoms, 12 k-points) to 3.2 min (40 atoms, 8 k-points) on 4 vCPUs, summing to 96 min.", "r²SCAN+rVV10 single point, 23 runs: from 5 s (32 atoms, 2×2×2 k-mesh) to 18 s (40 atoms, 8 k-points) on 16 vCPUs, summing to 3.8 min.", "r²SCAN DFPT permittivity and Born charges with their ground state (8 atoms, 100 k-points, 864-point k-mesh for the density and further k-points of its own for the field's response): 2.6 min on 4 vCPUs (Intel Xeon 6975P-C).", "phono3py and FourPhonon, phonon Boltzmann transport with three-phonon scattering and randomly sampled four-phonon processes, after a fit of force constants to given forces (8 atoms, 1,275 three-phonon q-points): 3.8 min on 16 vCPUs (AMD EPYC).", "Together these used 8.6 vCPU-hours."]}}